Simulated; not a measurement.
{"formula": "LiIO3", "space_group": "P4_2/n", "property": "spin–orbit splittings at the band edges", "method": {"name": "r²SCAN with spin–orbit coupling", "program": "dft", "known_error": "In our tests on 11 semiconductors with no atom heavier than tellurium, r²SCAN's split-off energies were typically 5% under the measured ones (in Carrier and Wei, arXiv:cond-mat/0403409), while its gaps are usually too narrow, and its spin splittings have had only one test against measurement (Sakano et al., arXiv:1205.3005)."}, "notes": ["The bands, and so the gap, were made self-consistent with spin–orbit coupling, with no atom moved.", "The crystal has an inversion, which with time reversal keeps every level twofold, so no band's spins are split.", "The remaining notes are on the crystal's structure and ground state.", "The gap in r²SCAN is typically 20 to 30% too narrow, by our tests."], "structure": {"origin_choice": 2, "cell": {"a": 9.786, "c": 6.117}, "sites": [["Li", "8g", 0.069, 0.2282, 0.1017], ["I", "8g", 0.0328, 0.7424, 0.3823], ["O", "8g", 0.0556, 0.3431, 0.8384], ["O", "8g", 0.0823, 0.2977, 0.3948], ["O", "8g", 0.1192, 0.8338, 0.9364]], "relaxed_in": "r²SCAN", "starting_structure": "a measured one from the Crystallography Open Database"}, "values": {"r²SCAN_gap_without_the_coupling_eV": 4.27, "r²SCAN_gap_with_the_coupling_eV": 4.23, "valence_top_at": "Γ", "conduction_bottom_at": "A", "valence_spin_splitting_meV": 0, "valence_spin_splitting_coefficient_α_eV_Å": 0, "conduction_spin_splitting_meV": 0, "conduction_spin_splitting_coefficient_α_eV_Å": 0}, "measured": ["Measured on LiIO3 (P63): band gap 4.37 eV (room-temperature experimental gap).", "Measured on LiIO3 (P63): band gap 4.37 eV (298 K)."], "ground_state": {"method": "r²SCAN", "program": "dft", "energy_above_hull_meV_per_atom": 0, "magnetic_order": "none"}, "notes_on_the_results": {"notes": ["Without the coupling, neither edge is a threefold level that lies clear of the other bands, so no split-off energy is given."]}, "run_times": {"this_property": ["r²SCAN+SOC single point with band energies (40 atoms, 16 k-points, with a search for the band edges over many further k-points): 17 s on 16 vCPUs (AMD EPYC)."]}}